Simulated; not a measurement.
{"formula": "TiSnTe2", "space_group": "R-3m", "property": "plasma frequency and Fermi velocity", "method": {"name": "r²SCAN+rVV10", "program": "The DFT code and BoltzTraP2 26.3.1", "known_error": "In our tests on 28 metals, its plasma frequencies missed the measured ones by 13% in the median and were mostly too high, most of all in the magnets Fe and FeSn, at 1.7 and 2.6 times the measured."}, "notes": ["BoltzTraP2 interpolated the bands from 266 irreducible k-points. The sums over the Fermi surface are at 300 K, without spin–orbit coupling. The plasma frequency is Drude's, unscreened. All electrons are taken to have one mean free path λ, which isn't calculated. Correlations that make electrons heavier are left out.", "These are the figures of the magnetic order that is given, and can change much with that order."], "caution": "The crystal's structure or ground state is in some doubt; see the notes after the results.", "values": {"plasma_frequency_eV": 4.04, "rms_fermi_velocity_1e5_m_per_s": 5.38, "resistivity_times_mean_free_path_1e-16_ohm_m2": 18.6, "lowest_plasma_frequency_eV": 1.41, "highest_plasma_frequency_eV": 4.85, "resistivity_times_mean_free_path_along_best_axis_1e-16_ohm_m2": 13.4, "resistivity_times_mean_free_path_along_worst_axis_1e-16_ohm_m2": 83.3}, "structure": {"cell": {"a": 3.678, "c": 29.234}, "sites": [["Ti", "3a", 0, 0, 0], ["Sn", "3b", 0, 0, 0.5], ["Te", "6c", 0, 0, 0.3925]], "relaxed_in": "r²SCAN+rVV10", "starting_structure": "a calculated one from the Alexandria database"}, "ground_state": {"method": "r²SCAN+rVV10", "program": "dft", "energy_above_hull_meV_per_atom": 140, "magnetic_order": "antiferromagnetic", "kind_of_order_is_decided_in_this_method": false}, "notes_on_the_results": {"notes": ["The plasma frequency is 4.85 eV in the ab plane and 1.41 along c, with a root mean square of 4.04. On their own k-mesh, these sums have 0.62 states per eV and atom at the Fermi level.", "The resistivity times λ is 13.4 × 10⁻¹⁶ Ω m² in the ab plane and 83.3 along c, with a harmonic mean of 18.6.", "The remaining notes are on the crystal's structure and ground state.", "The magnetic order is undecided, since the lowest states are too close to rank with confidence. DFT often gives a metal weak moments that the real one lacks, so this one's may not be real."]}, "run_times": {"this_property": ["r²SCAN+rVV10 single point with band energies, 5 runs (8 atoms, 1,323 k-points, spin-polarised): from 17 s (bands at 42 k-points) to 79 s (bands at 320 k-points) on 16 vCPUs, summing to 3.8 min.", "BoltzTraP2, band interpolation and Boltzmann transport, 3 runs (8 atoms, 16 bands): from 8 s (42 irreducible k-points) to 12 s (266 irreducible k-points) on 4 vCPUs (AMD EPYC), summing to 28 s.", "Together these used 63 vCPU-minutes."]}}